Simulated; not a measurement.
{"formula": "ScCo4Sb2", "space_group": "P4_2/mnm", "property": "magnetic ground state among collinear orders", "method": {"name": "r²SCAN", "program": "dft", "known_error": "On metals of V to Ni other than oxides and halides in our tests, it told rightly whether a magnet has a net moment or is an antiferromagnet in 82 of 96, made strong magnets' net moments 14% too large on average, and gave moments to 13 of 22 that have no magnetic order. Its competing phases and elements may have used any of our builds. Put on one zero, their energies agreed within 0.13 meV per atom in nine of ten, but about one magnetic run in fifty ended in another state."}, "notes": ["The moments are spins alone, and a site's is that within a sphere whose radius is about 0.4 of its atom's shortest bond.", "The values with spin–orbit coupling rest on a further run, with no atom moved and the spins started along c. All the others leave it out.", "Moments that are too large can reverse the polarisation's sign, as they do in iron.", "r²SCAN puts the magnetic metals Cr, Fe and Co too low in energy beside many of their compounds, so one that has been made can seem unstable, most of all where that element is among its competing phases.", "In our tests r²SCAN made most magnetic metals' net moments too large, a few by over half. A weak moment can be several times too large, and even a large one may not be real."], "caution": "Some of these results are doubtful; see the notes after them.", "structure": {"cell": {"a": 7.309, "c": 4.104}, "sites": [["Sc", "2a", 0, 0, 0], ["Co", "8i", 0.1299, 0.5984, 0], ["Sb", "4f", 0.2885, 0.2885, 0]], "relaxed_in": "r²SCAN", "starting_structure": "a guess, made by putting other elements into a structure that a learned potential had relaxed, and scaling its cell"}, "values": {"magnetic_order": "ferromagnetic", "kind_of_order_is_decided_in_this_method": true, "net_moment_μB_per_formula_unit": 6.18, "magnetisation_T": 0.66, "site_moments_μB": {"Co": 1.65}, "spin_polarisation_at_fermi_level_percent": -48, "with_spin_orbit": {"sizes_of_spin_moments_μB": {"Co": 1.65}, "net_spin_moment_μB_per_formula_unit": 6.2}, "without_it_on_the_same_k_points": {"sizes_of_spin_moments_μB": {"Co": 1.66}, "net_spin_moment_μB_per_formula_unit": 6.2}, "list_of_orders": [{"order": "parallel spins", "energy_meV_per_magnetic_atom": 0}, {"order": "spins opposed in none of the Co–Co pairs at 2.38 Å, none at 2.65 Å, half at 2.81 Å and half at 4.84 Å", "energy_meV_per_magnetic_atom": 20}, {"order": "spins opposed in none of the Co–Co pairs at 2.38 Å, none at 2.65 Å, all at 2.81 Å and all at 4.84 Å", "energy_meV_per_magnetic_atom": 40}, {"order": "spins opposed in none of the Co–Co pairs at 2.38 Å, half at 2.65 Å, none at 2.81 Å and none at 4.84 Å", "energy_meV_per_magnetic_atom": 80}, {"order": "spins opposed in all of the Co–Co pairs at 2.38 Å, half at 2.65 Å, none at 2.81 Å and none at 4.84 Å", "energy_meV_per_magnetic_atom": 104}]}, "ground_state": {"method": "r²SCAN", "program": "dft", "energy_above_hull_meV_per_atom": 209}, "notes_on_the_results": {"notes": ["By their coarse meshes of k-points, the list's energies can be several meV off.", "The polarisation is averaged over about 0.1 eV, and is negative since it favours the minority spin.", "This is the lowest state found from 19 collinear starts. The list's distances and energies, per Co, are from rougher runs with fewer k-points, on the structure relaxed from parallel spins. With the two compared states relaxed and with the full k-points, the best other state lies 6.9 meV per Co higher. The list leaves out further states, from +90 up.", "The best other state, which lay at +20 meV per Co in the rougher runs, has relaxed into a structure that differs from the ground state's by a strain of up to 2.1% and shifts of up to 0.09 Å. A start with parallel spins that is relaxed from there reaches no clearly lower form."]}}